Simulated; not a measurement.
{"formula": "Ce2Th2Te7", "space_group": "Cm", "property": "a calculation that gave no result", "of": {"calculation": "the analysis of the Fermi level"}, "method": {"name": "the analysis of the Fermi level, for the crystal as relaxed in r²SCAN+rVV10", "program": "dft"}, "notes": ["The remaining notes are on the crystal's structure and ground state.", "r²SCAN leaves the 4f electron of trivalent Ce at the Fermi level, which can make an insulator a metal. A partly filled 4f shell has several states in r²SCAN, and a calculation can end in one that is up to 0.1 eV per atom above the lowest.", "r²SCAN+rVV10 can give a metal moments that are too large, or that the real one lacks, and can choose the wrong order."], "caution": "The crystal's structure or ground state is in some doubt; see the notes after the results.", "structure": {"cell": {"a": 18.759, "b": 4.479, "c": 9.913, "beta": 120.29}, "sites": [["Ce", "2a", 0, 0, 0], ["Ce", "2a", 0.4729, 0, 0.4631], ["Th", "2a", 0.2323, 0, 0.4687], ["Th", "2a", 0.73, 0, 0.9177], ["Te", "2a", 0.1236, 0, 0.6377], ["Te", "2a", 0.2191, 0, 0.1378], ["Te", "2a", 0.3401, 0, 0.8531], ["Te", "2a", 0.5443, 0, 0.8338], ["Te", "2a", 0.5944, 0, 0.2927], ["Te", "2a", 0.8642, 0, 0.5472], ["Te", "2a", 0.9099, 0, 0.2057]], "relaxed_in": "r²SCAN+rVV10", "starting_structure": "a calculated one from the Alexandria database"}, "ground_state": {"method": "r²SCAN+rVV10", "program": "dft", "energy_above_hull_meV_per_atom": 13, "magnetic_order": "ferrimagnetic", "kind_of_order_is_decided_in_this_method": false}, "notes_on_the_results": {"notes": ["The DFT code has no result, since this run didn't finish.", "The remaining notes are on the crystal's structure and ground state.", "The crystal's relaxation began in space group Imm2 with 11 atoms in the primitive cell, and didn't keep that symmetry.", "The magnetic order is undecided, since the lowest states are too close to rank with confidence. Its opposed Ce moments are equal, as in an antiferromagnet, and it counts as ferrimagnetic only because no symmetry relates their sites.", "The ground state's bands, in r²SCAN+rVV10, touch or overlap only slightly, and that functional can close a real gap."]}, "run_times": {"this_calculation": ["r²SCAN+rVV10 single point with density of states, with its SCF unconverged (22 atoms, 100 k-points, 8×8×8 k-mesh for the density of states, spin-polarised): 47 min on 16 vCPUs (Intel Xeon).", "r²SCAN+rVV10 single point with density of states, with its SCF unconverged, 2 runs (22 atoms, 7×7×7 k-mesh, 8×8×8 k-mesh for the density of states, spin-polarised): 85 min to 2.2 h each on 32 vCPUs (Intel Xeon).", "r²SCAN+rVV10 single point with density of states (22 atoms, 100 k-points, 8×8×8 k-mesh for the density of states, spin-polarised): 75 min on 32 vCPUs (Intel Xeon).", "r²SCAN+rVV10 single point with density of states, out of memory (22 atoms, 7×7×7 k-mesh, 8×8×8 k-mesh for the density of states, spin-polarised): 4 s on 32 vCPUs (Intel Xeon).", "Together these used 169 vCPU-hours."]}}